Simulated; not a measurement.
{"title": "Selective deposition: a molecule's loss from a full layer of Si(nPr)(OMe)₃ [trimethoxy(propyl)silane] on TiN(111), with a full layer of O in the places of the next N, and H on one O in three, by H₂O [water]", "notation": "A star marks what is bound to the surface. Where an atom or a bond is called the face's, it may be the layer's.", "scope": "Only a few sorts of loss were searched, and “the by-product” is whatever leaves the layer. The co-reactant has to react within the layer. Any that splits elsewhere on the metal and diffuses in is left out. No other isomer of what leaves was searched.", "series": [{"series": "Selective deposition: a molecule's loss from a layer of Si(nPr)(OMe)₃ [trimethoxy(propyl)silane] on each surface, by H₂O [water]", "what_changes": "the surface"}, {"series": "Selective deposition: a molecule's loss from a layer of each inhibitor on TiN(111), with a full layer of O in the places of the next N, and H on one O in three, by H₂O [water]", "what_changes": "the inhibitor"}, {"series": "Selective deposition: a molecule's loss from a layer of Si(nPr)(OMe)₃ [trimethoxy(propyl)silane] on TiN(111), with a full layer of O in the places of the next N, and H on one O in three, by each co-reactant", "what_changes": "the co-reactant"}], "method": {"slab": "The slab was cut from the bulk crystal, with 7 atomic layers, of which 4 are Ti. The lowest 3 are held at the bulk's places. A held layer of O covers its back. Its pattern was then repeated in a wider cell. It carries a layer of SiC₅H₁₃O₂ from Si(nPr)(OMe)₃, held by Si–O bonds, in place of some of the face's H (Si(nPr)(OMe)₃ + H* → SiC₅H₁₃O₂* + CH₄O), with 3 in the cell, or 1.8 per nm². Learned potentials proposed that packing, and it's full by our own criterion. For each sort of loss up to three molecules were tried, from the half that the potential finds better held (or the nearest pairs, for a disulfide), and the easiest is given. A weaker one may go sooner, and the last ones later. For this record DFT relaxed all but the 84 held atoms of the slab's 256 (Ti₈₄Si₃C₁₅H₄₃N₆₃O₄₈), in a periodic cell of 13.69 by 13.69 Å at 120° (1.62 nm²) that is 30 Å high.", "dft": "Plane-wave PAW DFT, with a cutoff of 540 eV (around which the plane waves fade out), a 2×2 mesh of k-points shifted from Γ by 0.5 and 0.5 of a step, Gaussian smearing of 0.2 eV and a dipole correction. Each gas is one molecule in a box, at the same cutoff. Structures were converged on r²SCAN+rVV10's own forces, to 0.03 eV/Å unless a doubt says otherwise, by our optimiser, in which a learned potential only chooses the next point. Each energy is then a single point with a search for lower electronic states, magnetic ones included. The values in optB88-vdW, rev-vdW-DF2 and RPBE are such single points on r²SCAN+rVV10's structures, and not those methods' own minima or saddles. RPBE has no dispersion term, so can put a state that dispersion binds, as it does a large adsorbed molecule, far too high.", "search_for_poses": "The bound state is the lowest unreacted one that the searches for reactions met, so only places near the reacting sites were tried.", "search_for_reactions": "The sorts of reaction were chosen by rule, from the molecule's groups and the face's sites. Each was searched with the potential PET-MAD (PET-MAD-S 1.6, learned from r²SCAN without spin), with D3(BJ) added, from many docked starts at a few sites of each kind, by climbing from half-made bonds and by driving them. DFT followed the likeliest paths of the likeliest sorts, going by their tops and by how firmly their products are held. A product is its own path's, and a lower one may lie at another site. A saddle has a negative curvature in DFT, and was followed down on both sides. No barrier was searched for between the gas, the bound state and a path's own start. A lower path, or another reaction altogether, may exist.", "warnings": "The optimiser's points go through the program's interface for dynamics, which can warn of a trajectory's energy whenever the search jumps to an unrelated structure. A real change of electronic state at a given structure shows against its single point, and is then listed as a doubt.", "states": "All of these are r²SCAN+rVV10's, unless a key names another method. An atom's number is its place in the cell, and a bonded neighbour is any atom within about 1.3 times the sum of the covalent radii, which at a saddle can be a mere contact. Energies count from the surface before the step, with any arriving gas far away. An imaginary wavenumber is from DFT's curvature along a direction that the optimiser's model gave, so its size is a lower limit. Where a molecule has no bound empty level, its LUMO is a state of its box. The dipole is the whole cell's, and is positive where its positive end is on top. Lists of vibrations hold the other atoms still, and so can give a smaller imaginary one. Positions are those of the molecule and the atoms that hold it, with the vacuum along +z."}, "known_errors": ["This method's transition states missed our check against measurements: r²SCAN+rVV10 put 18 of 19, mostly of small molecules on silicon and metals, lower against the gas than experiments do, and was off by 0.38 eV on average (76% of their mean size, or 3.7 decades in a rate at 250 °C), and rev-vdW-DF2 by 0.30 eV (59%). A second check judged r²SCAN+rVV10's mean errors by pass marks that we fixed beforehand. Its measurements are mostly of small molecules, and its desorptions mostly of weakly bound ones, near 200 K. The 55 free-energy barriers to desorption from metals were 22% off, mostly too high, which passes, but is no better than guessing one value for all (rev-vdW-DF2 was 30% off, mostly too low, and misses). Without Au and Ag r²SCAN+rVV10's error is 32%, which would miss. The 31 on bare oxides and graphite were 18% off, which passes (rev-vdW-DF2 was 29% off, and misses). The 20 prefactors of desorption were 1.5 decades off, mostly too high, which only just passes, but is no better than guessing one value for all. The 16 free-energy barriers to a first reaction on metals were 26% off, mostly too low, which misses (rev-vdW-DF2 was 26% off, mostly too low, and misses). The 14 free-energy barriers to a layer's decomposition on metals were 51% off, mostly too high, which misses, and is no better than guessing one value for all (rev-vdW-DF2 was 50% off, and misses). The worst was four times too high, in a perfect layer that left its fragments no free site, and 3 more layers gave no value. The 10 chances that a precursor reacts at a collision were 4.2 decades off, too high in 8, which misses, and is no better than guessing one value for all (rev-vdW-DF2 was 4.0 decades off, too high in 8, and misses). About half of those references are our estimates from the dose that saturates a face, whereas the calculation is for its best site. The 12 chances that H₂ or CH₄ reacts at a collision with a metal were 1.6 decades off, too high in 12, which passes (rev-vdW-DF2 was 1.0 decades off, too high in 10, and passes). The 43 full layers' densities were 27% off, which misses. On metals the outcome was right for 42 of 43 molecules that react on heating, and 18 of 27 that leave whole, which misses. Another 5 of its slowest cases hadn't ended. No rate was checked for a precursor of Mo, Ru or Hf, on a native oxide, or for any precursor on a layer.", "Outside the rates, energies are electronic ones, extrapolated to no smearing, with no zero-point, thermal or entropy terms and no spin–orbit coupling. They hold for this slab and coverage, and the slab's size wasn't varied for this case.", "The layer is one small, perfect patch, and its neighbours' rearranging adds noise to every energy. A molecule beside a gap, a step or an earlier loss may go much sooner. One that has made further bonds to the face or to its neighbours, which this layer leaves out, may go much later.", "These are calculated steps on ideal slabs, and no forecast of whether or where a film grows, even where the methods agree. A rule that we built on such steps called 22 of 50 published cases of selective deposition rightly (44%), where always saying “no selectivity” gets 25.", "Our oxidised TiN ends in a closed, ordered layer, in which each O is bonded to three Ti, with no terminal OH or open Ti. In r²SCAN+rVV10 at 250 °C, eight inhibitors reacted 3 to 26 decades more slowly on it than on our amorphous TiO₂, so a real, disordered oxide on TiN may be far more reactive."], "doubts": ["The full, ordered layer is an idealised ending."], "binding": {"value": {"quantity": "adsorption energy, which is negative where it binds. With its sign turned it's the barrier to desorption, if none lies in the way of adsorption", "eV": {"r²SCAN+rVV10": -0.69, "optB88-vdW": -0.71, "rev-vdW-DF2": -0.65, "RPBE": -0.26}, "agreement": "The slab's 3 methods with dispersion agree on the sign, and span 0.06 eV, or 9% of r²SCAN+rVV10's value. RPBE, without dispersion, has the same sign as r²SCAN+rVV10."}, "held_by": "2 hydrogen bonds between its H and the face's O", "shortest_distances_Å": {"its H to the face's O": 1.95}, "states": {"the surface alone": {"bonded_neighbours_Å": {"O160": "Ti142 1.96, Ti135 1.97, Ti131 1.98", "O166": "Ti142 1.96, Ti129 1.96, Ti139 1.98"}, "bader_charges_e": {"O160": -1.22, "O166": -1.22}, "work_function_eV": 3.04, "dipole_e_Å": 2.59}, "the free molecule": {"bonded_neighbours_Å": {"O257": "H258 0.96, H259 0.96", "H258": "O257 0.96", "H259": "O257 0.96"}, "bader_charges_e": {"O257": -1.13, "H258": 0.57, "H259": 0.57}, "homo_lumo_gap_eV": {"r²SCAN+rVV10": 7.22}}, "the bound molecule": {"bonded_neighbours_Å": {"O160": "Ti135 1.98, Ti142 1.99, Ti131 1.99", "O166": "Ti129 1.97, Ti139 1.98, Ti142 1.99", "O257": "H259 0.97, H258 0.97", "H258": "O257 0.97", "H259": "O257 0.97"}, "bader_charges_e": {"O160": -1.25, "O166": -1.25, "O257": -1.21, "H258": 0.6, "H259": 0.59, "sum over the atoms from the gas": -0.02}, "work_function_eV": 3.23, "dipole_e_Å": 2.41}}, "vibrations": {"method": "r²SCAN+rVV10, harmonic, with imaginary wavenumbers written as negative", "moving_atoms": "H2O3", "zero_point_energy_less_the_reactants_eV": 0.09, "wavenumbers_per_cm": [3690, 3629, 1673, 624, 504, 500, 481, 432, 408, 403, 394, 350, 170, 97, 77]}, "positions_Å": "Ti129 5.22 3.40 14.32; Ti131 4.29 -1.74 14.23; Ti135 7.19 -2.20 14.24; Ti139 3.28 1.21 14.25; Ti142 6.14 0.54 14.23; O160 5.87 -1.13 15.27; O166 4.90 1.70 15.27; O257 5.46 0.28 17.73; H258 5.67 -0.41 17.07; H259 5.16 1.00 17.16"}, "reactions": [{"sort": "the group's replacement by the co-reactant", "equation": "C₅H₁₃O₃Si* + H₂O → C₅H₁₄O₃Si + OH*", "reacting_bonds": {"where_the_path's_search_began": "at a Ti atom bonded to three N and three O, for the second molecule that was tried", "bonds_to_form": ["H258–O167"], "bonds_to_break": ["O257–H258"], "pairs_that_the_search_drew_together": ["O257–Ti130"], "bonds_free_to_break_or_stay": ["O167–Ti130", "O167–Ti140", "O167–Ti145"]}, "outcome": "One saddle was found on the path.", "doubts": ["Some of these results are doubtful; see the notes after them."], "values": [{"quantity": "barrier, from the bound molecule to the highest saddle", "eV": {"r²SCAN+rVV10": 2.48, "optB88-vdW": 2.55, "rev-vdW-DF2": 2.46, "RPBE": 2.12}, "agreement": "The slab's 3 methods with dispersion span 0.09 eV, or 4% of r²SCAN+rVV10's value."}, {"quantity": "energy of the highest saddle, from the reactants apart", "eV": {"r²SCAN+rVV10": 1.78, "optB88-vdW": 1.84, "rev-vdW-DF2": 1.82, "RPBE": 1.86}, "agreement": "The slab's 3 methods with dispersion agree on the sign, and span 0.06 eV, or 3% of r²SCAN+rVV10's value. RPBE, without dispersion, has the same sign as r²SCAN+rVV10."}, {"quantity": "reaction energy with all the products on the surface, from the reactants apart", "eV": {"r²SCAN+rVV10": -0.44, "optB88-vdW": -0.42, "rev-vdW-DF2": -0.44, "RPBE": -0.7}, "agreement": "The slab's 3 methods with dispersion agree on the sign, and span 0.02 eV, or 5% of r²SCAN+rVV10's value. RPBE, without dispersion, has the same sign as r²SCAN+rVV10."}, {"quantity": "reaction energy with the by-product in the gas, from the reactants apart", "eV": {"r²SCAN+rVV10": 1.17, "optB88-vdW": 1.41, "rev-vdW-DF2": 1.09, "RPBE": -0.54}, "agreement": "The slab's 3 methods with dispersion agree on the sign, and span 0.32 eV, or 27% of r²SCAN+rVV10's value. RPBE, without dispersion, has the opposite sign to r²SCAN+rVV10."}, {"quantity": "desorption energy of the by-product, which includes the surface's relaxation afterwards, with no barrier searched for", "eV": {"r²SCAN+rVV10": 1.61, "optB88-vdW": 1.83, "rev-vdW-DF2": 1.52, "RPBE": 0.16}, "agreement": "The slab's 3 methods with dispersion agree on the sign, and span 0.31 eV, or 19% of r²SCAN+rVV10's value. RPBE, without dispersion, has the same sign as r²SCAN+rVV10."}], "states": [{"state": "the path's start", "is": "a minimum", "energy_eV": 1.73, "lengths_Å": {"H258–O167": 1.36, "O257–H258": 1.03, "O257–Ti130": 2.18, "O167–Ti130": 3.33, "O167–Ti140": 2.07, "O167–Ti145": 3.08}}, {"state": "the saddle", "is": "a saddle", "energy_eV": 1.78, "lengths_Å": {"H258–O167": 1.28, "O257–H258": 1.07, "O257–Ti130": 2.1, "O167–Ti130": 3.46, "O167–Ti140": 2.11, "O167–Ti145": 3.33}, "angles_deg": {"O257–H258–O167": 161, "Ti130–O167–H258": 45, "Ti140–O167–H258": 104, "Ti145–O167–H258": 61}, "imaginary_wavenumber_per_cm": 131, "bonded_neighbours_Å": {"Ti130": "N115 2.05, N122 2.14, N111 2.15, O161 2.06, O257 2.10, O153 2.11", "Ti140": "O165 1.99, O167 2.11, O148 2.12, N111 2.15, N124 2.16, N119 2.17", "Ti145": "O163 1.97, O149 1.99, N107 2.03, N124 2.12, N115 2.13", "O167": "Si194 1.62, Ti140 2.11", "O257": "H259 0.96, H258 1.07, Ti130 2.10", "H258": "O257 1.07"}, "bader_charges_e": {"Ti130": 1.83, "Ti140": 1.86, "Ti145": 1.85, "O167": -1.52, "O257": -1.28, "H258": 0.66}, "work_function_eV": 3.24, "dipole_e_Å": 2.4}, {"state": "the path's end", "is": "a minimum", "energy_eV": -0.44, "lengths_Å": {"H258–O167": 1.0, "O257–H258": 2.72, "O257–Ti130": 2.09, "O167–Ti130": 4.05, "O167–Ti140": 3.48, "O167–Ti145": 4.64}, "bonded_neighbours_Å": {"Ti130": "O161 1.99, O257 2.09, O153 2.10, N115 2.04, N122 2.06, N111 2.11", "Ti140": "O165 2.03, O148 2.11, O257 2.12, N119 2.04, N111 2.04, N124 2.08", "Ti145": "O163 1.98, O149 1.98, O257 2.11, N107 2.05, N124 2.11, N115 2.12", "O167": "H258 1.00, Si194 1.63", "O257": "H259 0.98, Ti130 2.09, Ti145 2.11, Ti140 2.12", "H258": "O167 1.00"}, "bader_charges_e": {"Ti130": 1.94, "Ti140": 1.93, "Ti145": 2.0, "O167": -1.5, "O257": -1.34, "H258": 0.66}, "work_function_eV": 3.09, "dipole_e_Å": 2.54, "other_bonds_since_the_reactants": "Ti140–O257 and Ti145–O257 formed"}, {"state": "the surface after the step", "is": "a minimum", "lengths_Å": {"O257–Ti130": 2.12}, "bonded_neighbours_Å": {"Ti130": "O161 1.99, O153 2.10, O257 2.12, N115 2.04, N122 2.06, N111 2.11", "Ti140": "O165 1.98, O148 2.13, O257 2.13, N111 2.04, N119 2.05, N124 2.10", "Ti145": "O163 1.98, O149 1.99, O257 2.13, N107 2.04, N124 2.10, N115 2.12", "O257": "H259 0.96, Ti130 2.12, Ti140 2.13, Ti145 2.13"}, "bader_charges_e": {"Ti130": 1.92, "Ti140": 1.94, "Ti145": 1.98, "O257": -1.31}, "work_function_eV": 3.14, "dipole_e_Å": 2.5, "other_bonds_since_the_reactants": "Ti140–O257 and Ti145–O257 formed"}, {"state": "the leaving gas", "is": "a molecule of SiC₅H₁₄O₃", "lengths_Å": {"H258–O167": 0.96}, "bonded_neighbours_Å": {"O167": "H258 0.96, Si194 1.64", "H258": "O167 0.96"}, "bader_charges_e": {"O167": -1.43, "H258": 0.59}, "homo_lumo_gap_eV": {"r²SCAN+rVV10": 6.46}}], "vibrations_at_its_top": {"method": "r²SCAN+rVV10, harmonic, with imaginary wavenumbers written as negative", "moving_atoms": "C5H16O4Si", "zero_point_energy_less_the_reactants_eV": 0.04, "wavenumbers_per_cm": [3774, 3108, 3101, 3088, 3085, 3076, 3056, 3040, 3019, 3013, 3006, 3003, 2979, 2976, 2963, 2041, 1498, 1497, 1496, 1488, 1485, 1484, 1483, 1474, 1466, 1438, 1393, 1378, 1352, 1325, 1237, 1228, 1205, 1200, 1187, 1178, 1176, 1105, 1094, 1082, 1055, 1043, 1009, 973, 916, 907, 826, 797, 788, 762, 684, 675, 630, 467, 446, 414, 369, 339, 293, 263, 259, 240, 227, 194, 159, 135, 131, 123, 111, 107, 98, 88, 86, 62, 50, 39, 14, -100]}, "positions_Å": {"the saddle": "N107 12.38 1.13 13.07; N111 8.50 4.50 13.16; N115 11.42 3.96 13.09; N119 6.54 2.26 13.09; N122 10.42 6.75 13.07; N124 9.43 1.71 13.13; Ti130 10.20 5.04 14.34; Ti140 8.13 2.82 14.45; Ti145 11.14 2.21 14.27; O148 7.72 0.91 15.27; O149 12.74 2.84 15.27; O153 8.80 6.24 15.36; O161 11.92 5.76 15.22; O163 10.76 0.56 15.28; O165 6.75 3.99 15.27; O167 8.71 2.77 16.47; Si194 8.32 2.31 17.97; C195 11.07 0.92 20.88; C196 9.73 1.32 20.27; C197 9.89 1.97 18.89; H198 11.60 0.22 20.22; H199 11.72 1.79 21.01; H200 10.95 0.44 21.85; H201 9.09 0.44 20.18; H202 9.21 2.01 20.94; H203 10.47 2.90 18.98; H204 10.49 1.32 18.24; C205 6.13 0.63 18.26; O206 7.49 0.87 17.86; H207 5.93 1.11 19.22; H208 5.45 1.03 17.51; H209 6.00 -0.45 18.33; C210 7.35 4.75 18.53; O211 7.33 3.35 18.75; H212 8.37 5.16 18.65; H213 6.99 5.00 17.53; H214 6.70 5.22 19.28; O257 10.49 4.23 16.26; H258 9.76 3.49 16.51; H259 11.39 4.06 16.54", "the surface after the step": "N107 12.40 1.11 13.07; N111 8.47 4.53 13.08; N115 11.42 3.95 13.07; N119 6.51 2.26 13.06; N122 10.43 6.77 13.04; N124 9.45 1.70 13.08; Ti130 10.17 5.09 14.20; Ti140 8.11 2.86 14.20; Ti145 11.13 2.20 14.23; O148 7.82 1.12 15.39; O149 12.72 2.82 15.26; O153 8.81 6.21 15.36; O161 11.75 5.65 15.28; O163 10.76 0.55 15.27; O165 6.85 3.94 15.28; O257 9.79 3.38 15.39; H259 9.85 3.40 16.35"}, "notes_on_the_results": {"doubts": ["The path's start lies 2.42 eV above the adsorbed complex. No path up to it was converged, so a higher saddle may lie there."]}}, {"sort": "the group's removal with the co-reactant", "equation": "C₅H₁₃O₂Si* + H₂O → C₅H₁₄O₃Si + H*", "reacting_bonds": {"where_the_path's_search_began": "with its proton passed on by an OH bonded to three Ti, for the second molecule that was tried", "bonds_to_form": ["Si194–O257", "H258–O153", "H157–O167"], "bonds_to_break": ["O257–H258", "Si194–O167", "O153–H157"]}, "outcome": "Two saddles were found on the path.", "doubts": ["Some of these results are doubtful; see the notes after them."], "values": [{"quantity": "barrier, from the bound molecule to the highest saddle", "eV": {"r²SCAN+rVV10": 2.61, "optB88-vdW": 2.56, "rev-vdW-DF2": 2.51, "RPBE": 2.38}, "agreement": "The slab's 3 methods with dispersion span 0.10 eV, or 4% of r²SCAN+rVV10's value."}, {"quantity": "energy of the highest saddle, from the reactants apart", "eV": {"r²SCAN+rVV10": 1.92, "optB88-vdW": 1.85, "rev-vdW-DF2": 1.86, "RPBE": 2.12}, "agreement": "The slab's 3 methods with dispersion agree on the sign, and span 0.07 eV, or 4% of r²SCAN+rVV10's value. RPBE, without dispersion, has the same sign as r²SCAN+rVV10."}, {"quantity": "reaction energy with all the products on the surface, from the reactants apart", "eV": {"r²SCAN+rVV10": -0.12, "optB88-vdW": -0.12, "rev-vdW-DF2": -0.11, "RPBE": -0.2}, "agreement": "The slab's 3 methods with dispersion agree on the sign, and span 0.01 eV, or 8% of r²SCAN+rVV10's value. RPBE, without dispersion, has the same sign as r²SCAN+rVV10."}, {"quantity": "reaction energy with the by-product in the gas, from the reactants apart", "eV": {"r²SCAN+rVV10": 1.25, "optB88-vdW": 1.47, "rev-vdW-DF2": 1.16, "RPBE": -0.44}, "agreement": "The slab's 3 methods with dispersion agree on the sign, and span 0.31 eV, or 25% of r²SCAN+rVV10's value. RPBE, without dispersion, has the opposite sign to r²SCAN+rVV10."}, {"quantity": "desorption energy of the by-product, which includes the surface's relaxation afterwards, with no barrier searched for", "eV": {"r²SCAN+rVV10": 1.37, "optB88-vdW": 1.59, "rev-vdW-DF2": 1.27, "RPBE": -0.24}, "agreement": "The slab's 3 methods with dispersion agree on the sign, and span 0.32 eV, or 23% of r²SCAN+rVV10's value. RPBE, without dispersion, has the opposite sign to r²SCAN+rVV10."}], "notes": ["Where two minima follow each other on the path, the saddle between them wasn't located. They can differ in conformation or in bonding."], "states": [{"state": "saddle 2", "is": "a saddle", "energy_eV": 1.92, "lengths_Å": {"Si194–O257": 2.11, "H258–O153": 1.66, "H157–O167": 0.98, "O257–H258": 1.0, "Si194–O167": 1.78, "O153–H157": 3.17}, "angles_deg": {"H258–O257–Si194": 110, "O167–Si194–O257": 80, "O257–H258–O153": 163, "H157–O153–H258": 50, "Si194–O167–H157": 101, "O153–H157–O167": 69}, "imaginary_wavenumber_per_cm": 38, "bonded_neighbours_Å": {"O153": "Ti130 1.99, Ti134 2.01, Ti147 2.01", "H157": "O167 0.98", "O167": "H157 0.98, Si194 1.78, Ti130 2.46", "Si194": "O211 1.64, O206 1.71, O167 1.78, O257 2.11, C197 1.86", "O257": "H259 0.97, H258 1.00, Si194 2.11", "H258": "O257 1.00"}, "bader_charges_e": {"O153": -1.28, "H157": 0.62, "O167": -1.46, "Si194": 3.2, "O257": -1.26, "H258": 0.65}, "work_function_eV": 3.28, "dipole_e_Å": 2.37, "other_bonds_since_the_reactants": "Ti140–O167 parted"}, {"state": "the path's end", "is": "a minimum", "energy_eV": -0.12, "lengths_Å": {"Si194–O257": 1.63, "H258–O153": 0.99, "H157–O167": 0.98, "O257–H258": 1.64, "Si194–O167": 3.63, "O153–H157": 3.14}, "bonded_neighbours_Å": {"O153": "H258 0.99, Ti130 2.09, Ti147 2.10, Ti134 2.11", "H157": "O167 0.98", "O167": "H157 0.98, Ti140 2.10, Ti130 2.11, Ti145 2.11", "Si194": "O211 1.63, O257 1.63, O206 1.65, C197 1.84", "O257": "H259 0.99, Si194 1.63", "H258": "O153 0.99"}, "bader_charges_e": {"O153": -1.35, "H157": 0.65, "O167": -1.35, "Si194": 3.22, "O257": -1.49, "H258": 0.65}, "work_function_eV": 3.02, "dipole_e_Å": 2.61}, {"state": "the surface after the step", "is": "a minimum", "lengths_Å": {"H258–O153": 0.98, "H157–O167": 0.96, "O153–H157": 3.15}, "bonded_neighbours_Å": {"O153": "H258 0.98, Ti130 2.11, Ti134 2.12, Ti147 2.12", "H157": "O167 0.96", "O167": "H157 0.96, Ti130 2.12, Ti140 2.13, Ti145 2.13", "H258": "O153 0.98"}, "bader_charges_e": {"O153": -1.34, "H157": 0.6, "O167": -1.31, "H258": 0.64}, "work_function_eV": 3.23, "dipole_e_Å": 2.42}], "notes_on_the_results": {"doubts": ["By saddle 1, Ti145–O167 parted too. The energies include that.", "By intermediate 2, Ti140–O167 parted too. The energies include that."]}}], "rates": {"about": "Rates are by transition-state theory, from each named method's energies on r²SCAN+rVV10's structures, with a value for each temperature. The spread is the range of the methods' logarithms. rev-vdW-DF2 and optB88-vdW are close kin, so their agreement shows little. Gases are ideal, with their translation, rigid rotation, symmetry number and spin. Calculated vibrations are r²SCAN+rVV10's harmonic ones, of the whole molecule and of the surface's light atoms that it engages. A small imaginary one counts as real, and any under 50 cm⁻¹ is raised to that. Estimated vibrations come from a rule of ours, which turns a gas's rigid motions into soft vibrations and is fitted to calculated ones, so their prefactors are only typical ones. On 919 calculated states, most of them outside that fit, it misses the free energy's thermal part by 12% on average (about 13-fold in a rate at 280 °C), and by far more with bulky ligands, so it's shifted to match a like calculated state where there is one. Every site is taken to cover 0.2 nm², to match the calculated one, to ignore its neighbours and to trap each molecule that strikes it while it's empty. Desorption follows from that by detailed balance. “At once” marks a constant over kT/h, about 10¹³ s⁻¹, where this theory fails and no spread is given. A reaction's rate is how fast an unreacted site is converted for good, if that were its only reaction. A layer's group that leaves as a molecule counts as lost only once it's in the gas. The rate includes the wait for a molecule, so it can't exceed the collisions, and methods that all reach that limit may still differ on the barrier. Tunnelling, other conformers and a weakly bound molecule's free gliding are left out, so the spread isn't the whole error. These are single steps on an ideal face, and not rates of growth.", "celsius": [150, 250, 350, 450], "gas_pressure_Pa": 10, "log10_collisions_with_a_site_per_second": [4.8, 4.7, 4.7, 4.7], "the_whole_molecule": {"vibrations": "calculated", "entropy_of_adsorption_J_per_mol_K_at_250_C_and_1_bar": -132, "desorption": {"log10_prefactor_per_second_at_250_C": 15.4, "arrhenius_activation_energy_eV_at_250_C": {"r²SCAN+rVV10": 0.58, "rev-vdW-DF2": 0.53, "optB88-vdW": 0.6}, "log10_rate_constant_per_second": {"r²SCAN+rVV10": [8.5, 9.8, 10.7, 11.3], "rev-vdW-DF2": [9.0, 10.3, 11.1, 11.6], "optB88-vdW": [8.3, 9.7, 10.6, 11.2], "spread": [0.7, 0.6, 0.5, 0.4]}}, "log10_share_of_sites_taken_if_it_did_not_react": {"r²SCAN+rVV10": [-3.7, -5.1, -6.0, -6.7], "rev-vdW-DF2": [-4.2, -5.5, -6.4, -7.0], "optB88-vdW": [-3.5, -4.9, -5.9, -6.5], "spread": [0.7, 0.6, 0.5, 0.5]}}, "reactions": [{"equation": "C₅H₁₃O₃Si* + H₂O → C₅H₁₄O₃Si + OH*", "vibrations": "calculated", "over_its_transition_state_from_the_bound_molecule": {"log10_prefactor_per_second_at_250_C": 12.3, "arrhenius_activation_energy_eV_at_250_C": {"r²SCAN+rVV10": 2.4, "rev-vdW-DF2": 2.39, "optB88-vdW": 2.48}, "log10_rate_constant_per_second": {"r²SCAN+rVV10": [-16.3, -10.9, -7.1, -4.5], "rev-vdW-DF2": [-16.2, -10.8, -7.1, -4.4], "optB88-vdW": [-17.2, -11.6, -7.8, -5.0], "spread": [1.0, 0.8, 0.7, 0.6]}}, "log10_reverse_rate_constant_per_second": {"r²SCAN+rVV10": [-13.9, -8.9, -5.6, -3.1], "rev-vdW-DF2": [-14.4, -9.3, -5.8, -3.4], "optB88-vdW": [-14.5, -9.4, -5.9, -3.4], "spread": [0.6, 0.5, 0.3, 0.3]}, "desorption_of_its_by_product": {"log10_prefactor_per_second_at_250_C": 18.6, "arrhenius_activation_energy_eV_at_250_C": {"r²SCAN+rVV10": 1.52, "rev-vdW-DF2": 1.44, "optB88-vdW": 1.75}, "log10_rate_constant_per_second": {"r²SCAN+rVV10": [0.4, 3.9, 6.2, 7.9], "rev-vdW-DF2": [1.4, 4.7, 6.9, 8.5], "optB88-vdW": [-2.3, 1.7, 4.4, 6.4], "spread": [3.7, 3.0, 2.5, 2.1]}}, "log10_chance_that_a_colliding_molecule_reacts_before_it_leaves": {"r²SCAN+rVV10": [-24.8, -20.7, -17.8, -15.8], "rev-vdW-DF2": [-25.2, -21.0, -18.1, -16.0], "optB88-vdW": [-25.5, -21.2, -18.3, -16.2], "spread": [0.7, 0.5, 0.5, 0.4]}, "log10_rate_per_site_per_second_if_it_were_the_only_reaction": {"r²SCAN+rVV10": [-20.0, -15.9, -13.2, -11.1], "rev-vdW-DF2": [-20.5, -16.3, -13.4, -11.4], "optB88-vdW": [-20.7, -16.5, -13.6, -11.5], "spread": [0.7, 0.6, 0.4, 0.4]}}, {"equation": "C₅H₁₃O₂Si* + H₂O → C₅H₁₄O₃Si + H*", "vibrations": "calculated and estimated", "over_its_transition_state_from_the_bound_molecule": {"log10_prefactor_per_second_at_250_C": 11.7, "log10_rate_constant_per_second": {"r²SCAN+rVV10": [-19.0, -13.1, -9.1, -6.3], "rev-vdW-DF2": [-17.8, -12.1, -8.3, -5.6], "optB88-vdW": [-18.4, -12.7, -8.8, -6.0], "spread": [1.2, 1.0, 0.8, 0.7]}}, "log10_rate_per_site_per_second_if_it_were_the_only_reaction": {"r²SCAN+rVV10": [-22.7, -18.2, -15.2, -12.9], "rev-vdW-DF2": [-22.0, -17.7, -14.7, -12.5], "optB88-vdW": [-21.9, -17.6, -14.6, -12.5], "spread": [0.8, 0.6, 0.6, 0.4]}}]}, "run_times": ["r²SCAN+rVV10 relaxation, with the learned potential PET-MAD choosing the steps, 7 runs (256 to 259 atoms): 393 to 1,473 s each on 32 vCPUs (AMD EPYC, Intel Xeon).", "r²SCAN+rVV10 single point, with a search for lower electronic states, 18 runs (236 to 259 atoms): 1,010 to 3,585 s each on 32 vCPUs (AMD EPYC, Intel Xeon).", "r²SCAN+rVV10 relaxation of a molecule in the DFT code, with the learned potential PET-MAD choosing the steps, 3 runs (3 to 23 atoms): 14 to 140 s each on 8 vCPUs (AMD EPYC, Intel Xeon).", "r²SCAN+rVV10 single point of a molecule in the DFT code, with a search for lower electronic states, 3 runs (3 to 23 atoms): 15 to 153 s each on 8 vCPUs (AMD EPYC, Intel Xeon).", "search for the step's paths with the learned potential PET-MAD and D3(BJ), 2 runs (259 atoms): 12,833 to 35,954 s each on 32 vCPUs (AMD EPYC).", "r²SCAN+rVV10 search for saddles and their ends in the DFT code, with the learned potential PET-MAD choosing the steps, 2 runs (259 atoms): 4,669 to 13,320 s each on 32 vCPUs (Intel Xeon).", "r²SCAN+rVV10 relaxation, with the learned potential PET-MAD choosing the steps, 2 runs (236 atoms): 693 to 777 s each on 16 vCPUs (Intel Xeon).", "a run of the DFT code that needed more memory, 2 runs (236 atoms): 908 to 1,329 s each on 16 vCPUs (AMD EPYC, Intel Xeon).", "anneals by molecular dynamics, and relaxations with a learned potential, and not DFT, 2 runs (236 atoms): 59 to 70 s each on one shared H100.", "rev-vdW-DF2 single point of a molecule in the DFT code, with a search for lower electronic states, 3 runs (3 to 23 atoms): 9 to 160 s each on 8 vCPUs (AMD EPYC, Intel Xeon).", "optB88-vdW single point of a molecule in the DFT code, with a search for lower electronic states, 3 runs (3 to 23 atoms): 16 to 162 s each on 8 vCPUs (AMD EPYC, Intel Xeon).", "RPBE single point of a molecule in the DFT code, with a search for lower electronic states, 3 runs (3 to 23 atoms): 6 to 100 s each on 8 vCPUs (AMD EPYC, Intel Xeon).", "rev-vdW-DF2 single point, with a search for lower electronic states (256 atoms): 1,751 s on 32 vCPUs (Intel Xeon).", "optB88-vdW single point, with a search for lower electronic states (256 atoms): 517 s on 32 vCPUs (AMD EPYC).", "RPBE single point, with a search for lower electronic states (256 atoms): 565 s on 32 vCPUs (AMD EPYC).", "rev-vdW-DF2 single points on 4 structures in the DFT code, with a search for lower electronic states (259 atoms): 2,114 s on 32 vCPUs (AMD EPYC).", "optB88-vdW single points on 4 structures in the DFT code, with a search for lower electronic states (259 atoms): 3,798 s on 32 vCPUs (Intel Xeon).", "RPBE single points on 4 structures in the DFT code, with a search for lower electronic states (259 atoms): 2,270 s on 32 vCPUs (AMD EPYC).", "rev-vdW-DF2 single points on 5 structures in the DFT code, with a search for lower electronic states (259 atoms): 3,287 s on 32 vCPUs (Intel Xeon).", "optB88-vdW single points on 5 structures in the DFT code, with a search for lower electronic states (259 atoms): 2,729 s on 32 vCPUs (AMD EPYC).", "RPBE single points on 5 structures in the DFT code, with a search for lower electronic states (259 atoms): 2,876 s on 32 vCPUs (AMD EPYC).", "r²SCAN+rVV10 force constants by finite differences in the DFT code, 16 runs (256 to 259 atoms): 856 to 7,685 s each on 32 vCPUs (AMD EPYC, Intel Xeon).", "r²SCAN+rVV10 force constants by finite differences in the DFT code, 2 runs (3 to 23 atoms): 57 to 1,877 s each on 8 vCPUs (AMD EPYC, Intel Xeon).", "r²SCAN+rVV10 force constants by finite differences in the DFT code (236 atoms): 1,656 s on 16 vCPUs (Intel Xeon)."]}